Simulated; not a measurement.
{"formula": "Y3RhIr2Sn3", "space_group": "P-62m", "property": "orbital make-up of the electronic states", "method": {"name": "r²SCAN, with Löwdin's projections of the states", "program": "our DFT code", "known_error": "In our tests on 61 crystals, our DFT code and VASP agreed within 0.05 eV on a centre and 1 point on a share nine times in ten, but another choice of orbitals often changes a share by 10 to 60% of itself, and typically moves a centre by 0.1 eV, or by 0.3 for an early metal's d and 0.7 for a metal's p."}, "notes": ["Our DFT code projects the states on free atoms' orbitals, made orthogonal by Löwdin's method, and our own script averages over energy, so counts and shares are approximate.", "A shell's centre is the mean energy of the middle 80% of its filled states, over all its element's atoms, and its marks are the means around their 10% and 90% points. Its count includes its share of the bonds, so a formally empty shell has one too.", "Energies are from the Fermi level, and states are counted down to −12 eV, or −17 for Y 4d, Sn 5s and Sn 5p. A shell may have gaps between its marks, so its centre is a mean and needn't be a level. Weight in a distant band can pull a mark far out, and the centre too.", "Densities of states are of both spins, and are converged to about 5%, except beside narrow peaks and in dips. Those at the Fermi level are averaged over about 0.1 eV, so beside a steep edge they take in its tail.", "The rest of the states lies in shells that aren't named, such as most elements' outer s, or in no orbital, as between the atoms. Most metals' empty p shells aren't projected on, so their neighbours' counts and shares take in part of that weight.", "The d shell of Y is wide enough to take in part of the neighbours' states, so its weight in the filled states and at the Fermi level can be too high.", "These states are calculated without spin–orbit coupling, which would split Ir 5d and Sn 5p."], "values": {"filled_shells": {"Y 4d": {"electrons_per_atom": 2.1, "centre_eV": -2.52, "lower_mark_eV": -6.2, "upper_mark_eV": -0.3}, "Rh 4d": {"electrons_per_atom": 8.5, "centre_eV": -2.5, "lower_mark_eV": -4.2, "upper_mark_eV": -1.2}, "Ir 5d": {"electrons_per_atom": 8.2, "centre_eV": -2.32, "lower_mark_eV": -3.6, "upper_mark_eV": -1.1}, "Sn 5s": {"electrons_per_atom": 1.3, "centre_eV": -7.86, "lower_mark_eV": -9.3, "upper_mark_eV": -3.7}, "Sn 5p": {"electrons_per_atom": 2.8, "centre_eV": -2.97, "lower_mark_eV": -5.3, "upper_mark_eV": -0.4}}, "states_at_the_fermi_level_per_eV_per_atom": 0.5, "mean_states_per_eV_per_atom_in_ranges_from_the_fermi_level": {"−1.5 to 0 eV": 0.65, "−0.3 to 0 eV": 0.72, "0 to 0.3 eV": 0.41, "0 to 1.5 eV": 0.33}, "shares_at_the_fermi_level_percent": {"Y 4d": 33, "Sn 5p": 29, "Ir 5d": 20, "Rh 4d": 9, "Sn 5s": 1, "the rest": 9}, "states_at_the_fermi_level_per_eV_per_atom_of_its_element": {"Y 4d": 0.49, "Rh 4d": 0.4, "Ir 5d": 0.45, "Sn 5s": 0.014, "Sn 5p": 0.44}}, "structure": {"cell": {"a": 7.536, "c": 3.838}, "sites": [["Y", "3f", 0.4073, 0, 0], ["Rh", "1a", 0, 0, 0], ["Ir", "2d", "1/3", "2/3", 0.5], ["Sn", "3g", 0.7392, 0, 0.5]], "relaxed_in": "r²SCAN", "starting_structure": "a calculated one from the Open Quantum Materials Database"}, "ground_state": {"method": "r²SCAN", "program": "our DFT code", "energy_above_hull_meV_per_atom": 0, "magnetic_order": "none"}, "notes_on_the_results": {"notes": ["Within 1.5 eV of the Fermi level the density of states, per eV and atom and averaged over about 0.1 eV, is highest (0.82) at −0.15 eV. Within 1.5 eV of the Fermi level it is lowest (0.21) at +1.10 eV."]}, "run_times": {"this_property": ["Our DFT code, r²SCAN single point with density of states (9 atoms, 324 k-points, 1,700-point k-mesh for the density of states): 23 s on 16 vCPUs (AMD EPYC)."]}}